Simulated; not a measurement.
{"formula": "HgAsS2Br", "space_group": "P2_1/m", "property": "band gap", "method": {"name": "HSE06, without phonons or spin–orbit coupling, but for the values that name the coupling", "program": "dft", "known_error": "In our tests on 150 semiconductors to which it gave 1 to 4 eV, HSE06 missed the measured gap by 0.3 eV on average, and was up to about 1 eV too narrow in ionic ones."}, "notes": ["HSE06's band edges were sought on its k-mesh, at points where the ground state's bands lie at or near their edges, and where its own levels pointed to a narrower gap. So a place that symmetry doesn't fix is usually taken from those bands, and is only rough.", "The change that spin–orbit coupling makes to the gap is from HSE06 made self-consistent with it.", "Coordinates of k are in the reciprocal axes of the conventional cell."], "values": {"band_gap_eV": 1.61, "gap_type": "indirect", "valence_top_at": "near k = (0.41, 0.41, 0.15)", "conduction_bottom_at": "near k = (0, 0.4, 0.5)", "least_direct_gap_eV": 1.64, "least_direct_gap_at": "near k = (0, 0.4, 0.5)", "band_gap_with_spin_orbit_eV": 1.6, "least_direct_gap_with_spin_orbit_eV": 1.64}, "structure": {"cell": {"a": 6.148, "b": 5.171, "c": 8.371, "beta": 99.96}, "sites": [["Hg", "2e", 0.2328, 0.25, 0.4865], ["As", "2e", 0.1453, 0.25, 0.9151], ["S", "2e", 0.8415, 0.25, 0.0262], ["S", "2e", 0.9598, 0.25, 0.657], ["Br", "2e", 0.5137, 0.25, 0.3035]], "relaxed_in": "r²SCAN+rVV10", "starting_structure": "a calculated one from the Alexandria database"}, "ground_state": {"method": "r²SCAN+rVV10", "program": "dft", "energy_above_hull_meV_per_atom": 54, "band_gap_eV": 1.21, "band_gap_with_spin_orbit_eV": 1.2, "magnetic_order": "none"}, "run_times": {"this_property": ["HSE06 single point with band energies, 2 runs (10 atoms): 18 s (18 k-points, bands at 2 k-points) and 27 s (64 k-points, bands at 3 k-points) on 16 vCPUs (Intel Xeon).", "HSE06+SOC single point with band energies (10 atoms, 18 k-points, bands at 2 k-points): 72 s on 16 vCPUs (Intel Xeon).", "Together these used 31 vCPU-minutes."]}}